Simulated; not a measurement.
{"formula": "Cs2YGaI6", "space_group": "Fm-3m", "property": "Bader charges", "method": {"name": "r²SCAN+rVV10, with Bader's analysis of the density", "program": "our DFT code", "known_error": "In our tests on over 100 crystals, our DFT code's and VASP's mean charges of an element differed by 0.01 e in the median, and by about 0.3 e at most, in perchlorates, where our DFT code's match a calculation with all the electrons."}, "notes": ["A Bader charge is not an oxidation state: in a salt it's usually smaller, and in an alloy it also counts how the atoms share the space.", "Our own script averages the atoms' charges, and gives any maximum of the density on a bond between two like atoms of a non-metal or metalloid to those atoms.", "The values leave out spin–orbit coupling.", "The remaining notes are on the crystal's structure and ground state.", "The gap of a halide in r²SCAN+rVV10 is typically 25 to 35% too narrow, by our tests."], "values": {"mean_charges_e": {"Cs": 0.87, "Y": 1.95, "Ga": 0.59, "I": -0.71}, "mean_basin_volumes_Å3": {"Cs": 45.4, "Y": 15.6, "Ga": 21.4, "I": 54.1}}, "structure": {"cell": {"a": 12.218}, "sites": [["Cs", "8c", 0.25, 0.25, 0.25], ["Y", "4a", 0, 0, 0], ["Ga", "4b", 0.5, 0.5, 0.5], ["I", "24e", 0.2454, 0, 0]], "relaxed_in": "r²SCAN+rVV10", "starting_structure": "a calculated one from the Alexandria database"}, "ground_state": {"method": "r²SCAN+rVV10", "program": "our DFT code", "energy_above_hull_meV_per_atom": 57, "magnetic_order": "none"}, "run_times": {"this_property": ["Our DFT code, r²SCAN+rVV10 single point with Bader charges (10 atoms, 5×5×5 k-mesh): 28 s on 4 vCPUs (Intel Xeon)."]}}